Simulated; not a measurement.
{"fragment": "HCN", "formula": "CHN", "face": "NiSi(111)", "about": "Part of a network of reactions for the thermal atomic layer deposition of NiSi on itself. The slab was cut from the crystal at rev-vdW-DF2's lattice (a = 5.156, b = 3.364, c = 5.600 Å), and is 8.2 Å thick, with its lowest 57% of atoms held and Ni and Si outermost. In rev-vdW-DF2 it had the lowest surface energy, by only 1 to 3%, of 39 endings of 9 low-index faces that aren't polar, each in its smallest cell, at chemical potentials midway between those of the film's equilibria with its two neighbouring solids. In rev-vdW-DF2's tests of this slab with Cl, CO and an adatom, a finer k-mesh than the energies' moved an energy of adsorption by up to 0.01 eV (0.8%), a wider cell (where the site was the same) by 0.009 eV (0.7%), and more held layers by 0.03 eV (2.3%), where the percentages are of those energies' mean size.", "method": "Plane-wave PAW DFT. rev-vdW-DF2 made the structures and vibrations, from starts that learned potentials proposed, and r²SCAN+rVV10, optB88-vdW and RPBE are single points on those structures. optB88-vdW is close kin to rev-vdW-DF2, so their agreement shows little, and RPBE has no dispersion, so it binds large fragments too weakly. A star marks what is adsorbed. Each fragment is alone in its cell on a clean face, where a film that grows is crowded and rough. Energies are electronic, with no zero-point energy unless they say so. The slab is Ni42Si48, with its lowest 51 atoms held, in a cell of 1.16 nm² by 22.5 Å, with a dipole correction. Its k-mesh is 2×2 shifted for structures and 3×3 shifted for energies, which are extrapolated from a Gaussian smearing of 0.2 eV. Each energy had a search for lower electronic states. rev-vdW-DF2's also tested for a magnet, and the other methods have spin only where it found one. Free molecules and solids were relaxed in rev-vdW-DF2 too, in cells and meshes of their own, and each method has one cutoff for them and the slab. Atoms count as bonded within 1.22 times the sum of their covalent radii plus 0.1 Å, and hollows of different stacking aren't told apart. Wavenumbers are with the slab held still, so by the reduced mass the stretch of a bond to one of its atoms is too low, by up to about half where that atom is much the lighter.", "search": "The learned potential PET-MAD relaxed 40 starts, which were made by docking it at random sites. It then tried 16 changes to the lowest. Another learned potential relaxed 96 more starts. DFT relaxed 2 of the proposed structures.", "known_errors": ["Against 9 binding energies of H, O and small molecules on Ru, Rh and Ir, derived from measurements, the mean absolute error was 0.33 eV (29% of the mean size) in rev-vdW-DF2, 0.49 (43%) in r²SCAN+rVV10, 0.33 (29%) in optB88-vdW and 0.29 (25%) in RPBE. In rev-vdW-DF2, all of them were too strong. RPBE's error is mostly that of NH₃ and two alkanes, which it binds too weakly or not at all. In rev-vdW-DF2, 7 differences between them of over 0.2 eV (0.61 on average) were 25% off, and 100% had the right sign. So rev-vdW-DF2 missed our pass mark (0.2 eV and 25%, with differences under 50% off and 85% right in sign). Trends between faces are barely tested. No measured case had a halogen, a precursor or a large ligand, or was on Mo or a compound.", "A random 75 early fragments were searched again, about three times as hard and from another seed. In rev-vdW-DF2 that found a state over 0.1 eV lower (3% of a mean formation energy) in 6 of them, by at most 0.8 eV. The larger ones among them had had about 50 to 65 starts on PET-MAD, where later ones have 112."], "adsorption_energy_eV": {"reaction": "HCN(g) → HCN*", "rev-vdW-DF2": -2.14, "r²SCAN+rVV10": -2.41, "optB88-vdW": -2.06, "RPBE": -1.33, "range": "1.08 eV, 54% of their mean size (0.35 eV without RPBE)", "signs": "agree"}, "formation_energy_eV": {"reaction": "CH4(g) + NH3(g) → HCN* + 3 H2(g)", "rev-vdW-DF2": 1.08, "r²SCAN+rVV10": 1.17, "optB88-vdW": 1.03, "RPBE": 1.87, "range": "0.84 eV, 65% of their mean size (0.14 eV without RPBE)", "signs": "agree"}, "desorption": {"about": "Whole, by detailed balance with an ideal gas, assuming that every collision sticks with no barrier, on 15 sites a nm². It may react sooner. The adsorbate's atoms vibrate harmonically on a rigid slab, with imaginary modes and those under 50 cm⁻¹ raised to that, which understates the entropy of what is loosely bound.", "°C": [200, 300, 400], "rev-vdW-DF2_zero_point_change_on_adsorbing_eV": 0.09, "free_energy_of_adsorption_at_10_Pa_eV": {"rev-vdW-DF2": [-0.83, -0.56, -0.29], "r²SCAN+rVV10": [-1.1, -0.84, -0.57], "optB88-vdW": [-0.76, -0.49, -0.22], "RPBE": [-0.03, 0.24, 0.51]}, "log10_rate_constant_per_s": {"rev-vdW-DF2": [-4.6, -0.8, 1.9], "r²SCAN+rVV10": [-7.6, -3.2, -0.1], "optB88-vdW": [-3.9, -0.1, 2.5], "RPBE": [3.9, 6.3, 7.9], "range": [11.5, 9.5, 8.0], "range_without_RPBE": [3.7, 3.1, 2.6]}}, "in_rev-vdW-DF2": {"bonded": "C to 1 Ni and 1 Si; N to 2 Si", "bonds_to_the_slab_Å": {"C1–Si(s)": [1.88], "C1–Ni(s)": [2.08], "N3–Si(s)": [1.77, 1.8]}, "own_bonds_Å": {"C1–H2": 1.1, "C1–N3": 1.43}, "bader_charge_e": -2.2, "bader_charges_e": {"C1": -0.5, "H2": 0.06, "N3": -1.76}, "work_function_eV": {"clean": 4.92, "with_it": 4.88}, "d_band_centre_of_the_bonded_atoms_when_clean_eV": -1.9, "largest_move_of_a_slab_atom_Å": 0.4, "wavenumbers_cm-1": "359 383 481 564 630 704 1021 1179 2971", "poses_and_their_eV_above_it_on_the_structures_mesh": [["C to 1 Ni and 1 Si; N to 2 Si", 0.0], ["C to 1 Ni and 2 Si; N to 2 Si", 0.55]], "structure_Å": "C1 0.00 0.00 0.76; H2 -0.48 0.09 1.75; N3 1.31 0.57 0.67; Si(s) -0.35 -1.46 -0.36; Ni(s) -1.28 1.09 -0.46; Si(s) 0.94 2.03 -0.32; Si(s) 2.58 -0.24 -0.28"}, "run_times": ["a search for a fragment's poses with the learned potential PET-MAD (93 atoms): 252 s on 16 vCPUs (AMD EPYC).", "relaxations with a learned potential, and not DFT (93 atoms): 11 s on one shared H100.", "rev-vdW-DF2 relaxation of a slab, 3 runs (90 to 93 atoms): 40 to 92 s each on 16 vCPUs (AMD EPYC).", "rev-vdW-DF2 single point on a slab, with a search for lower electronic states, 3 runs (90 to 93 atoms): 17 to 299 s each on 16 vCPUs (AMD EPYC).", "r²SCAN+rVV10 single point on a slab, with a search for lower electronic states, 2 runs (90 to 93 atoms): 106 to 191 s each on 16 vCPUs (AMD EPYC).", "optB88-vdW single point on a slab, with a search for lower electronic states, 2 runs (90 to 93 atoms): 37 to 73 s each on 16 vCPUs (AMD EPYC).", "RPBE single point on a slab, with a search for lower electronic states, 2 runs (90 to 93 atoms): 27 to 68 s each on 16 vCPUs (AMD EPYC).", "rev-vdW-DF2 force constants of an adsorbate by finite differences in the DFT code (93 atoms): 359 s on 16 vCPUs (AMD EPYC)."]}